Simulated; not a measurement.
{"formula": "V2ZnC", "space_group": "P6_3/mmc", "property": "electric field gradients and quadrupole couplings", "method": {"name": "r²SCAN", "program": "dft", "known_error": "In our tests on 74 crystals, 83 quadrupole couplings of various elements lay typically 10% from the measured ones, and within 25% four times in five, though small ones can be far off."}, "notes": ["The gradients are for atoms at rest. Vzz is the tensor's principal value of largest size. A coupling is the size of eQVzz/h, for the isotope's tabulated quadrupole moment Q (Stone, IAEA, INDC(NDS)-0833, 2021)."], "caution": "Some of these results are doubtful; see the notes after them.", "structure": {"cell": {"a": 2.892, "c": 13.023}, "sites": [["V", "4f", "1/3", "2/3", 0.5843], ["Zn", "2c", "1/3", "2/3", 0.25], ["C", "2a", 0, 0, 0]], "relaxed_in": "r²SCAN", "starting_structure": "a calculated one, made by putting other elements into a structure from the Materials Project or the Crystallography Open Database and relaxing it with the learned potential PET-OMat"}, "values": {"sites": {"V": {"Vzz_1e21_V_per_m2": 1.7, "asymmetry": 0.0, "Vzz_axis": "along c", "isotope": "51V", "quadrupole_coupling_size_MHz": 2.13, "highest_NQR_line_MHz": 0.457}, "Zn": {"Vzz_1e21_V_per_m2": -6.84, "asymmetry": 0.0, "isotope": "67Zn", "quadrupole_coupling_size_MHz": 20.2, "highest_NQR_line_MHz": 6.05}, "C": {"Vzz_1e21_V_per_m2": 0.19, "asymmetry": 0.0}}}, "ground_state": {"method": "r²SCAN", "program": "dft", "energy_above_hull_meV_per_atom": 6, "magnetic_order": "none"}, "notes_on_the_results": {"notes": ["By Löwdin's projections, V's d orbitals hold 3.97 electrons, and dxy + dx²−y² − (dxz + dyz)/2 − dz² is −0.05, with z along the axis of Vzz. These counts move charge from anions to cations, so they compare only between sites with like neighbours, and to about 0.03 electron. A positive imbalance makes Vzz more positive, but uneven p orbitals, which aren't counted, often outweigh it.", "At Zn and C, a coarser mesh of k-points may change the gradient by up to a quarter, or by 0.04 × 10²¹ V/m² where it is small."]}, "run_times": {"this_property": ["r²SCAN single point with electric field gradients (8 atoms, 5,488 k-points): 10 s on 16 vCPUs (AMD EPYC).", "r²SCAN single point with electric field gradients (8 atoms, 2,420 k-points): 14 s on 4 vCPUs (AMD EPYC).", "r²SCAN single point (8 atoms, 1,156 k-points): 14 s on 4 vCPUs (AMD EPYC).", "Together these used 4.5 vCPU-minutes."]}}